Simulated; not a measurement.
{"formula": "Ba3Sr3Sb2N2", "space_group": "P6_3/mmc", "property": "point defect", "of": {"defect": "La on Ba's site"}, "method": {"name": "r²SCAN+rVV10 supercell at one k-point, searched from several starting structures in PBEsol, relaxed in VASP, given its energies by single points in our DFT code, corrected for its size, and set against HSE06's band edges", "program": "VASP 6.6.1 for the supercells' structures, with our DFT code for their energies, our DFT code for the band edges and the permittivity, and pydefect 0.10.1 for the correction", "known_error": "Twenty donors' levels were 0.15 eV from measured ones on average, but the seven deeper than 0.1 eV were 0.4 off and the worst 1.4; formation energies were 0.5 eV off for Schottky and Frenkel pairs, nearly all in halides, and a like calculation of neutral oxygen vacancies was 0.8 eV off. All those tests but the oxygen vacancies' had VASP's energies for the supercells, and not our DFT code's. The cells weren't relaxed again in our DFT code, which would usually change the energies only slightly."}, "notes": ["Charges from +1 to −1 were calculated, in a supercell of 60 atoms whose images lie 12.6 Å apart. There, at one mean-value k-point, away from Γ, VASP relaxed ten defect structures with PBEsol, and then, with r²SCAN+rVV10, the best at each charge that the defect held. A relaxation stops, often at its first step in the second functional, once it is predicted to gain under 4 meV more in the first or 8 meV in the second, and that gain is counted. One that runs out of steps may have up to 50 meV left. The size correction (after Kumagai and Oba) uses a static permittivity of 28 to 36 by axis.", "Only the nearest neighbours are listed, so longer bonds may be left out.", "The remaining notes are on the crystal's structure and ground state.", "Without spin–orbit coupling, a narrow gap in r²SCAN+rVV10 of a compound of Sb, Te, Hg or Tl can be too wide as well as too narrow."], "caution": "Some of these results are doubtful; see the notes after them.", "structure": {"cell": {"a": 7.428, "c": 12.553}, "sites": [["Ba", "6h", 0.8277, 0.6554, 0.25], ["Sr", "6g", 0.5, 0, 0], ["Sb", "2a", 0, 0, 0], ["Sb", "2c", "1/3", "2/3", 0.25], ["N", "4f", "1/3", "2/3", 0.6147]], "relaxed_in": "r²SCAN+rVV10", "starting_structure": "a calculated one from the Materials Project"}, "values": {"host_band_gap_eV": 1.34, "stable_charges": [1, 0], "further_charges_may_be_stable": true, "transition_levels": [{"charges": "+1/0", "above_valence_band_eV": 1.34, "below_conduction_band_eV": 0.01, "kind": "shallow donor"}], "formation_energy_with_fermi_level_at_valence_band_top_eV": {"+1": -0.84, "0": 0.5}, "formation_energy_with_fermi_level_in_mid_gap_eV": -0.16, "growth_for_these_energies": {"favours_the_defect": "most", "chemical_potentials_from_elements_at_0_K_eV": {"La": -0.91, "Ba": -0.01}, "in_equilibrium_with": ["the phases into which the crystal would decompose, in its place", "solid Ba₃SbN from the Materials Project", "solid Sr₃SbN from the Materials Project", "solid Ba₅Sb₃ from the Materials Project", "solid Ba₁₃Sr₂ from Alexandria", "solid LaN from our own calculations"]}}, "ground_state": {"method": "r²SCAN+rVV10", "program": "our DFT code", "energy_above_hull_meV_per_atom": 12, "magnetic_order": "none"}, "notes_on_the_results": {"notes": ["Aligned by the mean electrostatic potential, HSE06's valence-band top lies 0.32 eV below r²SCAN+rVV10's, and its conduction-band bottom 0.14 eV above r²SCAN+rVV10's, whose gap is 0.88 eV with the supercell's settings. These values leave out spin–orbit coupling, which narrows the ground state's gap by 0.06 eV. Unless it is said below, a deep level stays put while those edges move, so its depth changes by that edge's shift.", "The formation energies and levels are from single points in our DFT code with r²SCAN+rVV10, at the same k-point, on the structures that VASP relaxed: the perfect cell's and the defect's at a charge of +1. The elements' energies are our DFT code's too, as the chemical potentials are. The structures, the spins, the orbitals that decide which states count and the band masses are VASP's. So are r²SCAN's own gap and band edges above.", "The level (+1/0) is shallow: no deeper state of its electron was found by a search that began in PBEsol, and a hydrogen-like model with a calculated band mass of 0.46 free-electron masses binds it by under 0.01 eV.", "At a charge of +1, it has 2 N at 2.28 Å and 2 Sb at 3.64 Å, where Ba had 2 N at 2.68 Å and 2 Sb at 3.71 Å, and lies 0.3 Å off the site.", "These energies put the crystal 12 meV per atom above its competing phases of other formulas, which is within the functional's error, so it is taken as level with them, which narrows the chemical potentials' range or fixes them.", "Where La has a partly filled d or f shell, its levels are less sure, since r²SCAN misplaces such a shell. At a charge of −1 the extra electrons spread widely from each of the search's usual starting structures that settled in PBEsol, whose conduction band lies too low. So four distorted starting structures were relaxed again at a k-point where that band lies 0.37 eV higher. None gave a settled structure with those electrons localised in the gap. A DX centre isn't ruled out.", "N₂ is taken as no richer than at 1000 K and 1 bar, and all else is at 0 K. With the Fermi level less than 0.84 eV above the valence-band top its energy is below zero, so it would form until it had pushed the Fermi level back."]}, "run_times": {"this_property": ["Our DFT code, r²SCAN single point, 2 runs (20 atoms): 14 s (18 k-points) and 14 s (75 k-points) on 4 vCPUs (Intel Xeon 6975P-C).", "Our DFT code, r²SCAN single point with band energies, 2 runs (20 atoms, 75 k-points): 14 s (bands at 3 k-points) and 87 s (bands at 48 k-points) on 4 vCPUs (Intel Xeon).", "Our DFT code, HSE06 single point with band energies (20 atoms, 48 k-points, bands at 2 k-points): 4.2 min on 32 vCPUs (Intel Xeon).", "Our DFT code, r²SCAN single point with band energies (20 atoms, 48 k-points, bands at 4 k-points): 29 s on 4 vCPUs (Intel Xeon).", "Our DFT code, r²SCAN DFPT Γ-point phonons, permittivity and Born charges with their ground state (20 atoms, 75 k-points, further k-points of its own for the field's response): 6.2 min on 16 vCPUs (Intel Xeon).", "pydefect, finite-size charge corrections, 9 runs: 2 to 3 s each on 4 vCPUs (AMD EPYC), summing to 23 s.", "Our DFT code, r²SCAN+rVV10 single point, 2 runs (60 atoms, 1 k-point): 33 s and 2.0 min (charged cell) on 4 vCPUs (Intel Xeon).", "Our DFT code, r²SCAN+rVV10 single point with band energies (20 atoms, 48 k-points, bands at 4 k-points): 21 s on 4 vCPUs (Intel Xeon).", "Its runs, timed or not, include those on the perfect crystal, and any on an element, but not those behind its hull of competing phases."]}}